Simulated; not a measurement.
{"formula": "ScNi2Al", "space_group": "Fm-3m", "property": "relaxed structure and formation energy", "method": {"name": "r²SCAN", "program": "dft", "known_error": "On alloys and other crystals with few anions or none in our tests, it missed measured formation enthalpies by 0.05 eV per atom and volumes by 1.5% on average."}, "notes": ["A learned potential took the relaxation's first steps, and DFT finished it. No distortion of lower symmetry was looked for, except any that an order of spins or orbitals brings, so the crystal may be unstable against one.", "The hull is built from a list of measured and predicted phases of these elements, in the same method. Most of those were relaxed by a learned potential and then loosely by DFT, which in a few left the potential's cell as it was.", "In our tests the cohesive energies of 22 transition metals missed by 0.4 eV per atom on average, and a compound carries its elements' errors in proportion.", "The states at the Fermi level are averaged over about 0.1 eV.", "The formation energy is relative to hcp Sc (ferromagnetic in r²SCAN, unlike the real metal; the moments lower it by about 40 meV per atom), ferromagnetic fcc Ni and fcc Al.", "Our list of phases has no other structure of this formula, so none was compared."], "values": {"formation_energy_eV_per_atom": -0.621, "energy_above_hull_meV_per_atom": 0, "cohesive_energy_eV_per_atom": 4.85, "band_gap_eV": 0.0, "states_at_fermi_level_per_eV_per_atom": 0.54, "unenhanced_sommerfeld_coefficient_mJ_per_K2_per_mol_of_atoms": 1.28, "density_g_per_cm3": 5.8, "volume_Å3_per_atom": 13.55, "magnetic_order": "none", "dimensions_of_bonding": 3, "is_polar": false, "nearest_neighbours_Å": {"Ni–Al": 2.6, "Sc–Ni": 2.6}, "neighbours": {"Sc": "8 Ni at 2.60 Å and 6 Al at 3.00 Å", "Ni": "4 Al at 2.60 Å, 4 Sc at 2.60 Å and 6 Ni at 3.00 Å", "Al": "8 Ni at 2.60 Å and 6 Sc at 3.00 Å"}, "lowest_mixture_of_other_formulas": [{"formula": "Sc2Ni3Al", "space_group": "P6_3/mmc", "share_of_atoms": 0.75, "formation_energy_eV_per_atom": -0.597, "structure_is_from": "OQMD"}, {"formula": "NiAl", "space_group": "Pm-3m", "share_of_atoms": 0.25, "formation_energy_eV_per_atom": -0.676, "structure_is_from": "the Materials Project"}], "energy_above_that_mixture_meV_per_atom": -5}, "structure": {"cell": {"a": 6.007}, "sites": [["Sc", "4a", 0, 0, 0], ["Ni", "8c", 0.25, 0.25, 0.25], ["Al", "4b", 0.5, 0.5, 0.5]], "relaxed_in": "r²SCAN", "before_relaxation": {"source": "a calculated one from the Materials Project", "space_group": "Fm-3m", "cell": {"a": 6.009}, "sites": [["Sc", "4a", 0, 0, 0], ["Ni", "8c", 0.25, 0.25, 0.25], ["Al", "4b", 0.5, 0.5, 0.5]]}}, "measured": ["Measurements find no magnetic order (quoted by Sreenivasa Reddy et al., arXiv:1603.01104, 2016)."], "notes_on_the_results": {"notes": ["The relaxed crystal is itself among the listed phases, one from the Materials Project, and the Materials Project or the COD lists a sample in its space group.", "No lower state came from starting with parallel or opposed spins."]}, "run_times": {"relaxation_and_ground_state": ["r²SCAN single point, 11 runs: from 1 s (4 atoms, 9×9×9 k-mesh, light settings) to 20 s (8 atoms, 432 k-points, spin-polarised, light settings) on 4 vCPUs (AMD EPYC), summing to 84 s.", "r²SCAN relaxation, 2 runs (4 atoms): 5 s (9×9×9 k-mesh, 4 steps) and 14 s (16×16×16 k-mesh, 5 steps) on 4 vCPUs (AMD EPYC).", "r²SCAN single point with band energies (4 atoms, 9×9×9 k-mesh, bands at 145 k-points): 3 s on 4 vCPUs (AMD EPYC).", "Together these used 7.1 vCPU-minutes."]}}